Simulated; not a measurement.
{"formula": "Zr2PtGa2", "space_group": "P4/mbm", "property": "plasma frequency and Fermi velocity", "method": {"name": "r²SCAN", "program": "The DFT code and BoltzTraP2 26.3.1", "known_error": "In our tests on 28 metals, its plasma frequencies missed the measured ones by 13% in the median and were mostly too high, most of all in the magnets Fe and FeSn, at 1.7 and 2.6 times the measured."}, "notes": ["BoltzTraP2 interpolated the bands from 740 irreducible k-points. The sums over the Fermi surface are at 300 K, without spin–orbit coupling. The plasma frequency is Drude's, unscreened. All electrons are taken to have one mean free path λ, which isn't calculated. Correlations that make electrons heavier are left out."], "structure": {"cell": {"a": 6.513, "c": 4.202}, "sites": [["Zr", "4g", 0.172, 0.672, 0], ["Pt", "2b", 0, 0, 0.5], ["Ga", "4h", 0.3649, 0.8649, 0.5]], "relaxed_in": "r²SCAN", "starting_structure": "a calculated one from the Alexandria database"}, "values": {"plasma_frequency_eV": 2.27, "rms_fermi_velocity_1e5_m_per_s": 3.11, "resistivity_times_mean_free_path_1e-16_ohm_m2": 33.4, "lowest_plasma_frequency_eV": 1.97, "highest_plasma_frequency_eV": 2.77, "resistivity_times_mean_free_path_along_best_axis_1e-16_ohm_m2": 24.0, "resistivity_times_mean_free_path_along_worst_axis_1e-16_ohm_m2": 41.5}, "ground_state": {"method": "r²SCAN", "program": "dft", "energy_above_hull_meV_per_atom": 19, "magnetic_order": "none"}, "notes_on_the_results": {"notes": ["The plasma frequency is 1.97 eV in the ab plane and 2.77 along c, with a root mean square of 2.27. On their own k-mesh, these sums have 0.36 states per eV and atom at the Fermi level.", "The resistivity times λ is 41.5 × 10⁻¹⁶ Ω m² in the ab plane and 24.0 along c, with a harmonic mean of 33.4."]}, "run_times": {"this_property": ["r²SCAN single point with band energies (10 atoms, 250 k-points, bands at 54 k-points): 19 s on 4 vCPUs (AMD EPYC).", "r²SCAN single point with band energies, 6 runs (10 atoms, 250 k-points): from 9 s (bands at 288 k-points) to 18 s (bands at 740 k-points) on 16 vCPUs (AMD EPYC), summing to 78 s.", "BoltzTraP2, band interpolation and Boltzmann transport, 4 runs (10 atoms, 6 bands): from 2 s (54 irreducible k-points) to 6 s (740 irreducible k-points) on 4 vCPUs (AMD EPYC), summing to 14 s.", "Together these used 23 vCPU-minutes."]}}